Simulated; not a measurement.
{"formula": "Y6GaSn2", "space_group": "P-62m", "property": "magnetic moments under pressure", "method": {"name": "r²SCAN, from cells of slightly less and more volume with the shape and atoms relaxed, at 0 K", "program": "dft", "known_error": "In our tests of r²SCAN on three strongly magnetic metals, the net moment's fall with pressure was within 12% of the measured one in two of them, but three times too small in YFe₂, and in 29 crystals whose d ln m/d ln V was 1 or more, another meta-GGA found no magnetic order in half, and typically differed by a factor of two in the rest."}, "notes": ["The values leave out spin–orbit coupling.", "The remaining notes are on the crystal's structure and ground state.", "r²SCAN can give a metal moments that are too large, or that the real one lacks, and can choose the wrong order."], "structure": {"cell": {"a": 8.252, "c": 4.329}, "sites": [["Y", "3f", 0.4068, 0, 0], ["Y", "3g", 0.7542, 0, 0.5], ["Ga", "1a", 0, 0, 0], ["Sn", "2d", "1/3", "2/3", 0.5]], "relaxed_in": "r²SCAN", "starting_structure": "a calculated one from the Alexandria database"}, "values": {"log_moment_slope_with_log_volume": 0.12, "hydrostatic_bulk_modulus_GPa": 61.3}, "ground_state": {"method": "r²SCAN", "program": "dft", "energy_above_hull_meV_per_atom": 0, "magnetic_order": "ferromagnetic"}, "notes_on_the_results": {"notes": ["With 2% less and more volume (steps of 0.02 in ln V), and the shape and atoms relaxed, in the same magnetic order, the pressure changes by +1.27 and −1.18 GPa, which is a bulk modulus of 61.3 GPa. Each 1% of volume changes a by 0.30% and c by 0.41%.", "The integral of the spin density's size, which is 0.63 μB per atom, changes by −0.25% when squeezed and by +0.25% when stretched, so d ln m/d ln V is 0.12. The net moment changes by −0.001 and +0.001 μB per formula unit."]}, "run_times": {"this_property": ["r²SCAN relaxation in a fixed cell, 5 runs (9 atoms, 432 k-points, spin-polarised): from 24 s (1 step) to 53 s (3 steps) on 16 vCPUs (Intel Xeon), summing to 3.1 min."]}}